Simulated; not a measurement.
{"film": "amorphous Ga–Zn oxide (Ga:Zn = 5:1)", "defect": "an oxygen vacancy", "method": "Plane-wave PAW DFT in our DFT code, at the one k-point (¼, ¼, ¼) and at the film's own fixed lattice. r²SCAN found the structures, with the middle of a smooth cutoff at 330 eV in the searches and then at 540 eV. HSE06, DD-PBE0 and HISS are single points at those structures, at 510 eV. DD-PBE0 has 1/ε∞ = 0.309 of exact exchange, by the film's calculated ε∞, and HISS is a double range-separated hybrid. An even number of electrons was relaxed without spin, and then tested for a lower magnetic state in r²SCAN, but in the hybrids only at saddles with a narrow gap. \"HSE06, relaxed\" is no single point, but has each structure converged again in HSE06. At each charge DFT relaxed starting structures about the site, and for a full shell that stayed there a learned potential proposed more. The lowest form at the site was taken, which needn't be the lowest in the cell. Where hops were searched, it then settled, step by step, into any lower minimum that it reaches with its electrons kept, either over less than 0.2 eV or, if that minimum is no hop away, by a way no higher than its lowest hop. Values are for the settled form unless they say otherwise. A vacancy lies at that O site of the perfect film which is left over when all O are matched to those by the least movement, so it can move while trapped electrons stay on some of the same metals. An ionised one often settles at another site, and its main level then includes that move. Annealing, which wasn't done, would let an ionised one find lower sites and the glass close up further about it, and so raise its levels. A formation energy has the Fermi level at the conduction edge, counts O from ½O₂ and H from ½H₂ at rest, and has Kumagai and Oba's correction for a charge's images. A level (q/q′) is the Fermi level at which those charges tie. Levels are counted from the same method's conduction edge in the perfect cell, with its atoms at rest, so a negative one is in the gap and a positive one in the band. A hop moves an O or H by over 1.5 Å to another site, or changes what an H is bonded to. It keeps any trapped electrons at every minimum and saddle on its way, and in r²SCAN has a barrier back of at least 0.15 eV. Its barrier is r²SCAN's highest saddle over the start, with no zero-point energy or correction for images. Where it has several, those within 0.1 eV of that one were tested too, and some lower ones, as where its prefactor is large. Its rate adds the waiting time over any of them that lengthens the wait by a quarter or more in some method. An untested one may still be the slowest. A rate is along that one way, and counts no time in any minimum but the start. A hop's end may fall further. A single hop may be undone, so these aren't the activation energies of diffusion. Rates are from harmonic transition-state theory with quantum modes and no thermal expansion, times Skodje and Truhlar's tunnelling factor for a parabolic barrier. A prefactor is one saddle's rate divided by exp(−barrier/kT), so it includes the zero-point energy, which the barrier leaves out. Every method's rate has r²SCAN's prefactor, in which any other mode within 15 cm⁻¹ of zero counts as 15. A site that has no such form, as one that traps nothing, has no value. A hop is a site's lowest of its sort in r²SCAN, even where the defect would sooner ionise. A site has no value where none of that sort was converged, and may have none where its search suggests a lower one, so those that have one needn't be typical. Nor has it one in a method in which the hop is shallow, with a filled level at its start or a counted saddle over the conduction edge or within 0.3 eV of it. Two sites of a cell that give the same values, as where they lead to one form, count once. Each quantity is over the sites that have it in all the methods shown, and a method that lacks over a fifth of its sites isn't shown. Sites are grouped by the metals about the vacant site, the hydroxyl's O or the hydride, and for a level about the O that was taken out.", "film's_making": "The film is modelled by 8 cubic, periodic and stoichiometric cells of 174 atoms, with no surface and no hydrogen of their own. A learned potential cooled each from a melt, at 10 K/ps from 1,900 to 700 K, at no pressure. r²SCAN relaxed the cells to zero pressure, though a cube keeps a shear stress of about 1 GPa, and aged them: it put a vacancy (neutral, and +2) or a proton at each O, or a hydride beside each metal atom, relaxed, undid that and relaxed again, and kept any form that was over 0.04 eV lower with no O–O or metal–metal bond. A wider search can still find lower ones. A sputtered or ALD film isn't made so, and its structure may differ.", "known_errors": {"levels": "At 34 sites r²SCAN's search was repeated with twice the effort and another seed. Of their 60 forms, 49 kept their energy within 0.05 eV. Seven came out lower, by up to 0.4 eV (about 30% of r²SCAN's gap), and four higher, by up to 0.75. Forms in five compositions were relaxed again in cells eight times as large, in r²SCAN at the lower cutoff and with no new search. Some bare vacancies then gave their electrons to the band, and fell by 0.4 to 1.5 eV (30% of r²SCAN's gap or more), so the small cell can hold forms that a film wouldn't. They were all three neutral ones whose filled level lay within 0.3 eV of the conduction edge, three of 13 from there to 0.7, and seven of nine at +1 within 0.6, but none of 13 deeper forms. With electrons kept at the defect, 39 levels moved by 0.05 eV (root mean square; 4% of that gap), and 81 formation energies by 0.06, but 20 others, in which more than five atoms move over 0.5 Å, by 0.18 (15%). At the same structures, 16 r²SCAN levels differed in VASP by 0.04 eV, and 40 formation energies by 0.07 (root mean squares; 3 and 5% of the gap). From each method's conduction edge, 29 levels lay on average 0.57 eV higher in r²SCAN than in the RPA with G₀W₀'s edge, and 0.40 higher in HSE06 (19 and 14% of G₀W₀'s gap). DD-PBE0's and HISS's differed from the RPA's by 2 and 5% of it (root mean squares), though their gaps are 17% wider. Where the ionised vacancy barely stays at its site, how far it settles depends on the search. ", "hops": "At 34 sites r²SCAN's search was repeated with twice the effort and another seed. Of their 50 lowest barriers, 37 stayed within 0.05 eV. The rest moved by a median of 24%, and three several-fold, mostly as the defect began in another form. At the full cutoff and with opposite finite differences, 12 hops' r²SCAN prefactors moved by 0.08 of a decade (root mean square; 20%), but the harmonic approximation itself wasn't tested. Converged again in cells eight times as large, in r²SCAN at the lower cutoff, 61 barriers moved by 0.10 eV (root mean square; 12% of their mean), and most where the defect rearranges the film widely. Nine more had saddles whose filled level lay over r²SCAN's conduction edge or within 0.3 eV of it, and at least four of those ionised. Even with their electrons kept at the defect, the nine fell by 25% on average (17% in HSE06 at those structures), and two by over 75%. At the same structures, 31 r²SCAN barriers differed in VASP by 0.05 eV (root mean square; 6%). Against the RPA at the same structures, 36 barriers of defects with H were on average 12% lower in r²SCAN, and 7 to 8% in HSE06 and DD-PBE0, while HISS's scattered by 12%. For 24 of bare vacancies, the root mean square difference was 5% in HSE06 and DD-PBE0, 10% in r²SCAN and 14% in HISS. "}, "lab_check": {"levels": "We found no measured thermodynamic level or formation energy of this defect in an amorphous film, so those and their trends with composition are unchecked. In crystalline ZnO, each method makes the vacancy deep, with no stable +1 charge, as is observed. Its filled level's depth there was 32% (1.0 eV) less than its absorption peak's energy in HSE06, which misses our bar of 0.8 eV, and 9 to 11% less in DD-PBE0 and HISS. With no bar set, 53 neutral vacancies' filled levels in amorphous InGaZnO₄ were compared with the mean optical depths of states in two sorts of transistor, which were put down to vacancies only by comparison with DFT. On average HSE06's were 17 and 31% too shallow, DD-PBE0's 36 and 13% too deep, and HISS's within 15%. HSE06's gap of amorphous InGaZnO₄ is 21% under measured ones, and DD-PBE0's and HISS's are 8 to 9% over.", "hops": "We found no measured barrier or rate that is known to be this defect's, so these values are unchecked. Models of films' anneals and transistors' drift that were built on like calculations have missed their tests against measurements."}, "density_g/cm³": 5.2, "sites": "32 in 8 cells, each chosen at random, apart from its cell's others", "of_which_are_in_a_lower_form_of_their_cell,_to_which_the_defect_led,_and_needn't_be_typical": 4, "mean_gap_eV": {"r²SCAN": 2.21, "HSE06": 3.42, "DD-PBE0": 4.73, "HISS": 4.4, "HSE06, relaxed": 3.45}, "sites_that_trap_no_further_electrons_in_r²SCAN,_which_alone_searched_them": 0, "other_sites_by_their_stable_charge_at_the_conduction_edge,_before_any_hop": {"r²SCAN": {"0": 21, "+2": 11}, "HSE06": {"0": 27, "+2": 5}, "DD-PBE0": {"0": 32}, "HISS": {"0": 32}, "HSE06, relaxed": {"0": 30, "+2": 2}}, "sites_whose_lowest_way_out_found_in_r²SCAN_is_to_ionise,_by_charge": {"0": 26}, "the level (+2/0) from the conduction edge, in eV": {"sites": 32, "mean": {"r²SCAN": -0.18, "HSE06": -0.45, "DD-PBE0": -0.98, "HISS": -0.81, "HSE06, relaxed": -0.47}, "standard_deviation": {"r²SCAN": 0.32, "HSE06": 0.33, "DD-PBE0": 0.34, "HISS": 0.37, "HSE06, relaxed": 0.33}, "least": {"r²SCAN": -0.72, "HSE06": -1.07, "DD-PBE0": -1.66, "HISS": -1.6, "HSE06, relaxed": -1.09}, "most": {"r²SCAN": 0.52, "HSE06": 0.29, "DD-PBE0": -0.24, "HISS": -0.02, "HSE06, relaxed": 0.26}, "HSE06's_mean_by_the_metals": {"Ga2Zn": "-0.65 at 7 sites", "Ga3": "-0.38 at 20 sites"}}, "the level (+2/0) from the conduction edge once each charge has made the most downhill of its lowest few hops, if any, in eV": {"sites": 32, "mean": {"r²SCAN": -0.15, "HSE06": -0.41, "DD-PBE0": -0.93, "HISS": -0.74, "HSE06, relaxed": -0.43}, "standard_deviation": {"r²SCAN": 0.32, "HSE06": 0.33, "DD-PBE0": 0.34, "HISS": 0.36, "HSE06, relaxed": 0.33}, "least": {"r²SCAN": -0.8, "HSE06": -1.06, "DD-PBE0": -1.61, "HISS": -1.47, "HSE06, relaxed": -1.09}, "most": {"r²SCAN": 0.48, "HSE06": 0.26, "DD-PBE0": -0.24, "HISS": 0.03, "HSE06, relaxed": 0.23}, "HSE06's_mean_by_the_metals": {"Ga2Zn": "-0.48 at 7 sites", "Ga3": "-0.39 at 20 sites"}}, "the level (+2/0) from the conduction edge with both charges at the chosen site, before any settling elsewhere, in eV": {"sites": 30, "mean": {"r²SCAN": -0.41, "HSE06": -0.68, "DD-PBE0": -1.21, "HISS": -1.05, "HSE06, relaxed": -0.7}, "standard_deviation": {"r²SCAN": 0.29, "HSE06": 0.29, "DD-PBE0": 0.3, "HISS": 0.33, "HSE06, relaxed": 0.29}, "least": {"r²SCAN": -1.0, "HSE06": -1.26, "DD-PBE0": -1.82, "HISS": -1.74, "HSE06, relaxed": -1.28}, "most": {"r²SCAN": 0.1, "HSE06": -0.14, "DD-PBE0": -0.67, "HISS": -0.45, "HSE06, relaxed": -0.17}, "HSE06's_mean_by_the_metals": {"Ga2Zn": "-0.67 at 7 sites", "Ga3": "-0.66 at 18 sites"}}, "the formation energy at charge +2, in eV": {"sites": 32, "mean": {"r²SCAN": 4.35, "HSE06": 4.71, "DD-PBE0": 5.88, "HISS": 5.79, "HSE06, relaxed": 4.75}, "standard_deviation": {"r²SCAN": 0.55, "HSE06": 0.59, "DD-PBE0": 0.61, "HISS": 0.68, "HSE06, relaxed": 0.59}, "least": {"r²SCAN": 3.35, "HSE06": 3.64, "DD-PBE0": 4.79, "HISS": 4.62, "HSE06, relaxed": 3.69}, "most": {"r²SCAN": 5.3, "HSE06": 5.87, "DD-PBE0": 7.18, "HISS": 7.36, "HSE06, relaxed": 5.92}, "HSE06's_mean_by_the_metals": {"Ga2Zn": "4.92 at 7 sites", "Ga3": "4.71 at 18 sites", "Ga3Zn": "4.23 at 3 sites"}}, "the formation energy at charge 0, in eV": {"sites": 32, "mean": {"r²SCAN": 3.98, "HSE06": 3.8, "DD-PBE0": 3.91, "HISS": 4.17, "HSE06, relaxed": 3.8}, "standard_deviation": {"r²SCAN": 0.38, "HSE06": 0.37, "DD-PBE0": 0.38, "HISS": 0.4, "HSE06, relaxed": 0.38}, "least": {"r²SCAN": 3.18, "HSE06": 3.02, "DD-PBE0": 3.15, "HISS": 3.43, "HSE06, relaxed": 3.02}, "most": {"r²SCAN": 4.72, "HSE06": 4.54, "DD-PBE0": 4.65, "HISS": 4.91, "HSE06, relaxed": 4.54}, "HSE06's_mean_by_the_metals": {"Ga2Zn": "3.61 at 7 sites", "Ga3": "3.81 at 20 sites"}}, "the trapped electrons' Kohn–Sham level, where it's the highest filled one, at charge 0, from the conduction edge, in eV": {"sites": 29, "mean": {"r²SCAN": -1.65, "HSE06": -2.42, "DD-PBE0": -3.58, "HISS": -3.09, "HSE06, relaxed": -2.43}, "standard_deviation": {"r²SCAN": 0.29, "HSE06": 0.33, "DD-PBE0": 0.35, "HISS": 0.37, "HSE06, relaxed": 0.32}, "least": {"r²SCAN": -2.24, "HSE06": -3.13, "DD-PBE0": -4.33, "HISS": -3.89, "HSE06, relaxed": -3.13}, "most": {"r²SCAN": -1.16, "HSE06": -1.88, "DD-PBE0": -3.02, "HISS": -2.5, "HSE06, relaxed": -1.91}, "HSE06's_mean_by_the_metals": {"Ga2Zn": "-2.54 at 7 sites", "Ga3": "-2.39 at 17 sites"}, "note": "It leaves out any site whose level is buried in the valence band in one of these methods, and so may be too shallow."}, "the barrier of the lowest hop found at charge +2 (the vacancy moves), in eV": {"sites": 28, "mean": {"r²SCAN": 0.64, "HSE06": 0.65, "DD-PBE0": 0.66, "HISS": 0.67, "HSE06, relaxed": 0.65}, "standard_deviation": {"r²SCAN": 0.32, "HSE06": 0.33, "DD-PBE0": 0.35, "HISS": 0.4, "HSE06, relaxed": 0.33}, "least": {"r²SCAN": 0.26, "HSE06": 0.19, "DD-PBE0": 0.13, "HISS": -0.03, "HSE06, relaxed": 0.19}, "most": {"r²SCAN": 1.62, "HSE06": 1.66, "DD-PBE0": 1.67, "HISS": 1.74, "HSE06, relaxed": 1.67}, "HSE06's_mean_by_the_metals": {"Ga2Zn": "0.73 at 6 sites", "Ga3": "0.58 at 17 sites"}}, "log10 of the rate per second of the lowest hop found at charge +2 (the vacancy moves), at 100 °C": {"sites": 28, "mean": {"r²SCAN": 4.4, "HSE06": 4.3, "DD-PBE0": 4.2, "HISS": 3.9, "HSE06, relaxed": 4.3}, "standard_deviation": {"r²SCAN": 4.0, "HSE06": 4.1, "DD-PBE0": 4.2, "HISS": 4.7, "HSE06, relaxed": 4.1}}, "log10 of the rate per second of the lowest hop found at charge +2 (the vacancy moves), at 250 °C": {"sites": 28, "mean": {"r²SCAN": 6.9, "HSE06": 6.8, "DD-PBE0": 6.7, "HISS": 6.5, "HSE06, relaxed": 6.8}, "standard_deviation": {"r²SCAN": 2.8, "HSE06": 2.9, "DD-PBE0": 2.9, "HISS": 3.3, "HSE06, relaxed": 2.9}}, "log10 of the rate per second of the lowest hop found at charge +2 (the vacancy moves), at 400 °C": {"sites": 28, "mean": {"r²SCAN": 8.2, "HSE06": 8.2, "DD-PBE0": 8.1, "HISS": 8.0, "HSE06, relaxed": 8.2}, "standard_deviation": {"r²SCAN": 2.1, "HSE06": 2.2, "DD-PBE0": 2.2, "HISS": 2.5, "HSE06, relaxed": 2.2}}, "the barrier of the lowest hop found at charge 0 (the vacancy moves), in eV": {"sites": 29, "mean": {"DD-PBE0": 2.12}, "standard_deviation": {"DD-PBE0": 0.56}, "least": {"DD-PBE0": 1.03}, "most": {"DD-PBE0": 3.26}, "note": "In r²SCAN the defect would probably ionise first at 25 of them, and the hop is shallow at 19 of them, where a larger cell would probably lower its barrier."}, "log10 of the rate per second of the lowest hop found at charge 0 (the vacancy moves), at 100 °C": {"sites": 29, "mean": {"DD-PBE0": -14.1}, "standard_deviation": {"DD-PBE0": 7.0}}, "log10 of the rate per second of the lowest hop found at charge 0 (the vacancy moves), at 250 °C": {"sites": 29, "mean": {"DD-PBE0": -6.0}, "standard_deviation": {"DD-PBE0": 4.9}}, "log10 of the rate per second of the lowest hop found at charge 0 (the vacancy moves), at 400 °C": {"sites": 29, "mean": {"DD-PBE0": -1.5}, "standard_deviation": {"DD-PBE0": 3.7}}}